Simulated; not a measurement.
{"formula": "Ba2InNbO6", "space_group": "Fm-3m", "property": "point defect", "of": {"defect": "N on O's site"}, "method": {"name": "DD-RSH-CAM supercell at one k-point, with the atoms held where r²SCAN left them after a search in PBEsol, and corrected for its size", "program": "VASP 6.6.1, with our DFT code for the band gap and the permittivities, and pydefect 0.10.1 for the correction", "known_error": "Four deep acceptors' levels were 0.4 to 1.2 eV deeper than measured."}, "notes": ["Each charge's spin was chosen at a k-point that splits degenerate levels, and in PBEsol unless another came close there, so a higher one may be the true one. Only the nearest neighbours are listed, so longer bonds may be left out.", "The remaining notes are on the crystal's structure and ground state.", "In a wide-gap oxide of Ti, V, Nb, Ta, Mo or W, the gap in r²SCAN is typically 0 to 15% below the measured edge of absorption, by our tests."], "caution": "Some of these results are doubtful; see the notes after them.", "structure": {"cell": {"a": 8.307}, "sites": [["Ba", "8c", 0.25, 0.25, 0.25], ["In", "4a", 0, 0, 0], ["Nb", "4b", 0.5, 0.5, 0.5], ["O", "24e", 0.2603, 0, 0]], "relaxed_in": "r²SCAN", "starting_structure": "a calculated one from the Materials Project"}, "values": {"host_band_gap_eV": 6.28, "stable_charges": [3, 2, 0, -1], "further_charges_may_be_stable": true, "transition_levels": [{"charges": "+3/+2", "above_valence_band_eV": 1.48, "below_conduction_band_eV": 4.8}, {"charges": "+2/0", "above_valence_band_eV": 2.42, "below_conduction_band_eV": 3.86}, {"charges": "0/-1", "above_valence_band_eV": 2.6, "below_conduction_band_eV": 3.68}]}, "ground_state": {"method": "r²SCAN", "program": "our DFT code", "energy_above_hull_meV_per_atom": 0, "magnetic_order": "none"}, "notes_on_the_results": {"notes": ["Charges from +3 to −1 were calculated, in a supercell of 60 atoms whose images lie 10.2 Å apart. There, at one mean-value k-point, away from Γ, VASP relaxed 19 defect structures with PBEsol, and then, with r²SCAN, the best at each charge that the defect held. A relaxation stops, often at its first step in the second functional, once it is predicted to gain under 4 meV more in the first or 8 meV in the second, and that gain is counted. One that runs out of steps may have up to 50 meV left. The size correction (after Kumagai and Oba) uses a static permittivity of 29.", "VASP then ran DD-RSH-CAM on five of the defect's structures and on the perfect cell, with the atoms held. Those are the states that were stable in r²SCAN or might become so, and the hybrid hasn't tested any other charge. The valence-band top is the perfect cell's highest level, moved by r²SCAN's step from its k-point to the true top, and the gap of 6.3 eV is DD-RSH-CAM's by our DFT code. DD-RSH-CAM's share of exact exchange falls from 100% at short range to 22% at long range, which is the inverse of the crystal's electronic permittivity, and is half way between at 0.3 Å. Where a band edge is made of d levels whose shell isn't full, DD-RSH-CAM's gap can be far too wide: by 1 to 3 eV in the monoxides from MnO to NiO (Liu et al., 2020, J. Phys.: Condens. Matter 32, 015502). In our tests it is 0.7 eV too wide in TiO₂, whose shell is empty, and in LiCoO₂, whose cobalt has no moment, it is 6.5 eV where HSE06 gives 4.2.", "As the Fermi level rises through the gap, the defect's charge goes from +3 to +2, then 0, then −1. (+3/+2) lies 1.48 eV above the valence-band top and 4.80 eV below the conduction-band bottom. (+2/0) lies 2.42 eV above the valence-band top and 3.86 eV below the conduction-band bottom. It takes more than one electron at once, but there the charge +1 lies 0.02 eV higher, so near that a negative U isn't shown. (0/−1) lies 2.60 eV above the valence-band top and 3.68 eV below the conduction-band bottom.", "Counting from the valence-band top, the study from r²SCAN's energies, in HSE06's gap of 5.1 eV, has (+3/+2) at 0.85 eV; (+2/0) at 1.50 eV; (0/−1) at 1.81 eV. That puts (+3/+2) 4.27 eV, (+2/0) 3.62 eV and (0/−1) 3.31 eV below HSE06's conduction-band bottom.", "At a charge of −1, it has 1 Nb at 1.87 Å and 1 In at 2.14 Å, where O had 1 Nb at 1.99 Å and 1 In at 2.16 Å. At a charge of 0, with one unpaired electron and 69% of the atoms' spin on one N, it has 1 Nb at 2.07 Å, 1 In at 2.15 Å and 4 Ba at 2.90 to 3.02 Å, where O had 1 Nb at 1.99 Å, 1 In at 2.16 Å and 4 Ba at 2.94 Å. At a charge of +2, with one unpaired electron and 63% of the atoms' spin on one N, it has 1 O at 1.37 Å, 1 Nb at 2.19 Å and 1 In at 2.22 Å, where O had 1 Nb at 1.99 Å and 1 In at 2.16 Å, and one O atom has moved 1.6 Å towards the defect's site. At a charge of +3, with two unpaired electrons and 82% of the atoms' spin on one N and one O, it has 1 O at 1.29 Å and 1 In at 2.26 Å, where O had 1 Nb at 1.99 Å and 1 In at 2.16 Å (of which 1 Nb is now 2.31 Å away), and one O atom has moved 1.7 Å towards the defect's site.", "At a charge of +3, DD-RSH-CAM leaves a force of 2.5 eV/Å, net of any in the perfect cell, on an atom, so that state might gain up to some tenths of an eV by relaxing.", "In r²SCAN another spin lay about as low at a charge of +3. The hybrid wasn't run with that spin, so such a charge may be more stable than it seems here."]}, "run_times": {"this_property": ["Our DFT code, r²SCAN DFPT permittivity and Born charges with their ground state (10 atoms, 4×4×4 k-mesh, further k-points of its own for the field's response): 10 s on 4 vCPUs (Intel Xeon 6975P-C).", "Our DFT code, RPA@r²SCAN dielectric matrix at one q-point with its ground state (10 atoms, 4 k-points, 1,286 empty bands, 150 eV screening cutoff): 12 s on 16 vCPUs (AMD EPYC).", "Our DFT code, DD-RSH-CAM single point (10 atoms, 4×4×4 k-mesh): 17 s on 16 vCPUs (AMD EPYC).", "Our DFT code, r²SCAN single point (10 atoms, 4×4×4 k-mesh): 7 s on 4 vCPUs (AMD EPYC).", "Our DFT code, HSE06 single point (10 atoms, 4×4×4 k-mesh): 28 s on 16 vCPUs (AMD EPYC).", "Our DFT code, r²SCAN single point with band energies (10 atoms, 5×5×5 k-mesh, bands at 4 k-points): 13 s on 4 vCPUs (AMD EPYC).", "Our DFT code, r²SCAN DFPT Γ-point phonons, permittivity and Born charges with their ground state (10 atoms, 4×4×4 k-mesh, further k-points of its own for the field's response): 39 s on 4 vCPUs (AMD EPYC).", "pydefect, finite-size charge corrections, 26 runs: 2 to 3 s each on 4 vCPUs (AMD EPYC), summing to 61 s.", "Its runs, timed or not, include those on the perfect crystal, and the semilocal search for the defect's structures."]}}